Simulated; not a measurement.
{"formula": "IrP2", "space_group": "P2_1/c", "property": "infrared spectrum", "method": {"name": "r²SCAN, from the harmonic vibrations at Γ and the Born charges", "program": "dft", "known_error": "In our tests of r²SCAN on 200 measured infrared and Raman lines of 41 crystals, half of the frequencies were within 1.6% and nine in ten within 7%, soft ones worst, but no intensity was compared with a measurement."}, "notes": ["By symmetry, the optical modes are 9Ag + 9Bg, seen in Raman spectra alone; and 8Au + 7Bu, seen in infrared spectra alone.", "The lines are at their harmonic, transverse frequencies. Stability away from Γ wasn't calculated. Intensities are areas, averaged over directions and for a mole of the formula as it's written. A relative one has the largest as 100, and is null where symmetry forbids the line. Brackets give the direction of the field that is absorbed. Only the main shares of the kinetic energy are given. A line with no motion named may still stretch bonds.", "The values leave out spin–orbit coupling."], "values": {"infrared_active_lines": 15, "strongest_line_cm-1": 317, "its_intensity_km_per_mol": 550, "total_intensity_km_per_mol": 1491, "highest_polar_longitudinal_frequency_cm-1": 484, "lines": [{"frequency_cm-1": 134, "symmetry": "Bg", "relative_intensity": null, "raman_active": true, "kinetic_energy": "Ir 86%"}, {"frequency_cm-1": 140, "symmetry": "Ag", "relative_intensity": null, "raman_active": true, "kinetic_energy": "Ir 85%"}, {"frequency_cm-1": 145, "symmetry": "Au (∥ b)", "relative_intensity": 0, "raman_active": false, "kinetic_energy": "Ir 95%"}, {"frequency_cm-1": 151, "symmetry": "Bg", "relative_intensity": null, "raman_active": true, "kinetic_energy": "Ir 89%"}, {"frequency_cm-1": 154, "symmetry": "Ag", "relative_intensity": null, "raman_active": true, "kinetic_energy": "Ir 91%"}, {"frequency_cm-1": 161, "symmetry": "Au (∥ b)", "relative_intensity": 0, "raman_active": false, "kinetic_energy": "Ir 93%"}, {"frequency_cm-1": 178, "symmetry": "Bu (⊥ b)", "relative_intensity": 0, "raman_active": false, "kinetic_energy": "Ir 100%"}, {"frequency_cm-1": 205, "symmetry": "Ag", "relative_intensity": null, "raman_active": true, "kinetic_energy": "Ir 96%"}, {"frequency_cm-1": 209, "symmetry": "Bg", "relative_intensity": null, "raman_active": true, "kinetic_energy": "Ir 98%"}, {"frequency_cm-1": 287, "symmetry": "Bg", "relative_intensity": null, "raman_active": true, "kinetic_energy": "P 86%"}, {"frequency_cm-1": 288, "symmetry": "Ag", "relative_intensity": null, "raman_active": true, "kinetic_energy": "P 85%"}, {"frequency_cm-1": 293, "symmetry": "Au (∥ b)", "relative_intensity": 33, "raman_active": false, "kinetic_energy": "P 87%"}, {"frequency_cm-1": 307, "symmetry": "Bu (⊥ b)", "relative_intensity": 70, "raman_active": false, "kinetic_energy": "P 80%, Ir 20%"}, {"frequency_cm-1": 314, "symmetry": "Au (∥ b)", "relative_intensity": 3, "raman_active": false, "kinetic_energy": "P 94%", "motion": "stretches Ir–P"}, {"frequency_cm-1": 317, "symmetry": "Bu (⊥ b)", "relative_intensity": 100, "raman_active": false, "kinetic_energy": "P 76%, Ir 24%", "motion": "stretches Ir–P"}, {"frequency_cm-1": 322, "symmetry": "Ag", "relative_intensity": null, "raman_active": true, "kinetic_energy": "P 99%"}, {"frequency_cm-1": 333, "symmetry": "Bg", "relative_intensity": null, "raman_active": true, "kinetic_energy": "P 97%"}, {"frequency_cm-1": 345, "symmetry": "Au (∥ b)", "relative_intensity": 26, "raman_active": false, "kinetic_energy": "P 88%", "motion": "stretches Ir–P"}, {"frequency_cm-1": 359, "symmetry": "Bg", "relative_intensity": null, "raman_active": true, "kinetic_energy": "P 94%", "motion": "stretches Ir–P"}, {"frequency_cm-1": 359, "symmetry": "Bu (⊥ b)", "relative_intensity": 2, "raman_active": false, "kinetic_energy": "P 98%", "motion": "stretches Ir–P"}, {"frequency_cm-1": 359, "symmetry": "Ag", "relative_intensity": null, "raman_active": true, "kinetic_energy": "P 91%", "motion": "stretches Ir–P"}, {"frequency_cm-1": 377, "symmetry": "Ag", "relative_intensity": null, "raman_active": true, "kinetic_energy": "P 99%", "motion": "stretches Ir–P"}, {"frequency_cm-1": 385, "symmetry": "Bg", "relative_intensity": null, "raman_active": true, "kinetic_energy": "P 98%", "motion": "stretches Ir–P"}, {"frequency_cm-1": 390, "symmetry": "Au (∥ b)", "relative_intensity": 4, "raman_active": false, "kinetic_energy": "P 97%", "motion": "stretches Ir–P"}, {"frequency_cm-1": 392, "symmetry": "Bu (⊥ b)", "relative_intensity": 6, "raman_active": false, "kinetic_energy": "P 99%", "motion": "stretches Ir–P"}, {"frequency_cm-1": 441, "symmetry": "Ag", "relative_intensity": null, "raman_active": true, "kinetic_energy": "P 99%", "motion": "stretches Ir–P"}, {"frequency_cm-1": 463, "symmetry": "Au (∥ b)", "relative_intensity": 4, "raman_active": false, "kinetic_energy": "P 99%"}, {"frequency_cm-1": 464, "symmetry": "Bu (⊥ b)", "relative_intensity": 3, "raman_active": false, "kinetic_energy": "P 99%"}, {"frequency_cm-1": 469, "symmetry": "Ag", "relative_intensity": null, "raman_active": true, "kinetic_energy": "P 100%", "motion": "stretches P–P and Ir–P"}, {"frequency_cm-1": 475, "symmetry": "Bu (⊥ b)", "relative_intensity": 14, "raman_active": false, "kinetic_energy": "P 98%", "motion": "stretches Ir–P"}, {"frequency_cm-1": 479, "symmetry": "Au (∥ b)", "relative_intensity": 5, "raman_active": false, "kinetic_energy": "P 98%", "motion": "stretches Ir–P"}, {"frequency_cm-1": 501, "symmetry": "Bg", "relative_intensity": null, "raman_active": true, "kinetic_energy": "P 100%", "motion": "stretches P–P"}, {"frequency_cm-1": 526, "symmetry": "Bg", "relative_intensity": null, "raman_active": true, "kinetic_energy": "P 100%", "motion": "stretches Ir–P"}]}, "structure": {"cell": {"a": 5.771, "b": 5.806, "c": 5.87, "beta": 111.32}, "sites": [["Ir", "4e", 0.2278, 0.0011, 0.2085], ["P", "4e", 0.1654, 0.1235, 0.8119], ["P", "4e", 0.3422, 0.6183, 0.1298]], "relaxed_in": "r²SCAN", "starting_structure": "a calculated one from the Materials Project"}, "ground_state": {"method": "r²SCAN", "program": "dft", "energy_above_hull_meV_per_atom": 0, "magnetic_order": "none"}, "notes_on_the_results": {"notes": ["The Born charges, as means over directions and each element's atoms, are −4.82 for Ir and 2.41 for P.", "The remaining notes are on the crystal's structure and ground state.", "At its size, the gap in r²SCAN is typically 20 to 40% too narrow, by our tests, and can be under half the real one."]}, "run_times": {"this_property": ["r²SCAN DFPT Γ-point phonons, permittivity and Born charges with their ground state (12 atoms, 80 k-points, 80-point k-mesh for the density and further k-points of its own for the field's response): 34 s on 16 vCPUs (AMD EPYC)."]}}